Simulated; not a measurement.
{"formula": "AlP", "space_group": "F-43m", "property": "the gap and the moments in a hybrid functional", "method": {"name": "a hybrid functional, starting from the crystal as relaxed in r²SCAN", "program": "dft", "settings": {"hybrid": "PBE0"}, "run_in": "PBE0", "as_run": ["The DFT code calculated the crystal as relaxed in r²SCAN, with no atom moved, in PBE0, which has 25% exact exchange at every range, with the rest of exchange and correlation from PBE."], "in_general": "Bands and any moments are made self-consistent in the hybrid from the ground state's magnetic order, with atoms held and without spin–orbit coupling. The less a crystal screens, the more exact exchange it needs. In our tests against 125 nonmagnetic solids' measured gaps, HSE06 was mostly nearer where PBE0 gave under 5 eV, which averaged 0.5 too wide. PBE0 was nearer above. Beyond 6.5 eV both fell short. The DFT code gives the levels and the moments, and our own scripts find the band edges among them."}, "notes": ["The DFT code calculated the crystal as relaxed in r²SCAN, with no atom moved, in PBE0, which has 25% exact exchange at every range, with the rest of exchange and correlation from PBE."], "values": {"band_gap_by_PBE0_in_eV": 2.96}, "structure": {"cell": {"a": 5.479}, "sites": [["Al", "4a", 0, 0, 0], ["P", "4c", 0.25, 0.25, 0.25]], "relaxed_in": "r²SCAN", "starting_structure": "a measured one from the Crystallography Open Database"}, "notes_on_the_results": {"notes": ["Band gap (PBE0): 2.96 eV, indirect, from Γ to X. The least direct gap is 4.83 eV, at Γ. r²SCAN's own gap is 1.93 eV, and its least direct gap is 3.90 eV."]}, "run_times": {"this_calculation": ["PBE0 single point with band energies (2 atoms, 6×6×6 k-mesh, bands at 2 k-points): 8 s on 16 vCPUs (Intel Xeon)."]}}